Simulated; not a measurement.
{"material": "amorphous Hf₁O₁.₂₂N₀.₅₂ on monolayer WSe₂", "family": "amorphous insulators on monolayer channels", "design": {"channel": "WSe2", "host": "Hf", "guest": null, "share": 0.1, "nitrogen": 0.3}, "what": "one periodic stack of amorphous Hf₁O₁.₂₂N₀.₅₂ and monolayer WSe₂, with two interfaces", "formula": "Hf44W12H8N24O56Se24", "method": "A stack is periodic, with one perfect trigonal prismatic sheet of 12 formula units between the two faces of a film of the insulator. The film was melted and quenched alone by the learned potential PET-MAD, with every mass set to 25 u, and four hydrogens on each face, which extra anions balance (two H₂O in an oxide). Restraints kept it within 21 Å, the anions apart, and each hydrogen on an anion near its face. That potential, with D3's dispersion, laid the sheet on the film and set the stack's height. Then r²SCAN+rVV10 relaxed its atoms for up to about eight steps at Γ, and r²SCAN at one other k-point lined up the sheet and the film's middle by the potentials at their atoms. The insulator's edges are medians over 6 cells of the glass alone, which PET-MAD quenched and r²SCAN relaxed. They are from PBE0 with 1/ε∞ of exact exchange, in one snapshot of PET-MAD's zero-point and 300 K vibrations. The sheet is cut from the 2H crystal, as r²SCAN+rVV10 relaxes that. Its edges are the free sheet's in HSE06, each moved as spin–orbit coupling moves r²SCAN's. The code is our DFT code, but for the crystal, the spin–orbit shifts and the glass's ε∞, which are VASP's.", "check_against_measurements": {"summary": "This method failed its check, against 20 barriers for holes by photoemission on MoS₂ and WS₂ of one or more layers. A change of insulator was 1.31 eV off (root mean square), where 0.5 was allowed and predicting no change gives 1.28. The values were 1.0 eV off, and the worst, one each of TiO₂ and ZnO, 2.5 eV. Three changes of channel on silica were 0.95 eV off, against 0.57. Six conduction edges by internal photoemission were from 0.4 eV too low to 1.4 eV too high. These figures are from before hydrogen was tethered to the anions in the melt. The channel's gap, which the barrier for electrons subtracts, is unchecked, as are the density, the permittivity and the bonds.", "properties": {}}, "caveats": ["The barriers rest on the dipoles of the film's faces, which the potential and the assumed amount of hydrogen set, and the standard errors leave that out. The potential feels no long-range field, and nothing keeps a film unpolarised. So a stack's barriers are for the film's middle, between faces whose own can differ by 2 eV. An insulator that is grown on a sheet may meet it quite differently, and its screening of the sheet's gap isn't included.", "A stack has a gap if r²SCAN gives it over 0.3 eV at its one k-point. The others are averaged in, and the mean is unsound if they are the majority.", "By our own rule, a cell is partly crystallised if its cations' strongest Bragg peak is over half a perfect crystal's. Glassy ones have 0.15 to 0.4 of it, and some lie between.", "The hybrid's gaps of these glasses can miss those of real films by about 2 eV either way. Silica's is 9.9 eV against a measured 8.9 (Afanas'ev and Stesmans, 2000).", "The quick quench leaves defects in some films, such as molecules of water, or silicon with under four anions."], "this_stack": {"electron_barrier_ev": 1.301, "hole_barrier_ev": 1.242, "r2scan_gap_at_one_k_point_ev": 2.262}, "mean_of_all_stacks": {"electron_barrier_ev": 1.164, "hole_barrier_ev": 1.382, "percent_with_a_gap": 100.0}, "partly_crystallised": false, "strongest_bragg_peak_of_the_cations": 0.284, "closest_pair_across_without_hydrogen": {"atoms": "Se–N", "angstrom": 3.22}, "hydrogens_on_no_anion": 0, "oxygens_with_two_or_more_hydrogens": 0, "quench_ps": 14.1, "structure_from_learned_potential": {"lattice_angstrom": [[11.424, 0.0, 0.0], [-5.712, 9.894, 0.0], [0.0, 0.0, 26.946]], "sites_fractional": [["W", 0.1556, 0.6483, 0.0577], ["Se", 0.8223, 0.3145, 0.9957], ["Se", 0.822, 0.3152, 0.1194], ["W", 0.3226, 0.9815, 0.0578], ["Se", 0.9893, 0.6475, 0.9955], ["Se", 0.9887, 0.6481, 0.1193], ["W", 0.1555, 0.1488, 0.0578], ["Se", 0.8225, 0.8149, 0.9954], ["Se", 0.8217, 0.8132, 0.1169], ["W", 0.3222, 0.4818, 0.0576], ["Se", 0.9897, 0.149, 0.9956], ["Se", 0.9884, 0.1479, 0.1193], ["W", 0.4885, 0.8147, 0.0575], ["Se", 0.1556, 0.4816, 0.9958], ["Se", 0.1555, 0.4816, 0.1195], ["W", 0.4889, 0.315, 0.0574], ["Se", 0.1558, 0.9816, 0.9966], ["Se", 0.1551, 0.9814, 0.1193], ["W", 0.6539, 0.6465, 0.0567], ["Se", 0.322, 0.3152, 0.9959], ["Se", 0.3225, 0.3153, 0.1192], ["W", 0.8223, 0.9825, 0.057], ["Se", 0.4878, 0.6481, 0.9954], ["Se", 0.4894, 0.6484, 0.1192], ["W", 0.6555, 0.1484, 0.0576], ["Se", 0.3221, 0.8151, 0.9958], ["Se", 0.3223, 0.8148, 0.1195], ["W", 0.8222, 0.4814, 0.0574], ["Se", 0.4886, 0.148, 0.9959], ["Se", 0.489, 0.1488, 0.1194], ["W", 0.9897, 0.814, 0.0571], ["Se", 0.6553, 0.4805, 0.9953], ["Se", 0.6553, 0.4817, 0.119], ["W", 0.9888, 0.315, 0.0576], ["Se", 0.6552, 0.9818, 0.9957], ["Se", 0.6557, 0.9815, 0.1192], ["O", 0.4126, 0.3387, 0.7905], ["Hf", 0.88, 0.0913, 0.3659], ["Hf", 0.7664, 0.816, 0.5702], ["Hf", 0.6055, 0.7891, 0.3757], ["O", 0.011, 0.7963, 0.443], ["Hf", 0.3956, 0.4712, 0.3467], ["N", 0.9043, 0.4526, 0.5687], ["N", 0.5621, 0.1262, 0.5843], ["O", 0.2049, 0.7523, 0.2994], ["O", 0.0578, 0.8367, 0.5542], ["Hf", 0.8886, 0.8726, 0.4396], ["O", 0.6447, 0.752, 0.6291], ["O", 0.8744, 0.2563, 0.3901], ["O", 0.7482, 0.9219, 0.325], ["N", 0.1838, 0.5753, 0.6876], ["O", 0.5832, 0.1799, 0.4008], ["O", 0.255, 0.5952, 0.5], ["N", 0.1654, 0.3275, 0.4918], ["Hf", 0.736, 0.3548, 0.7203], ["O", 0.4092, 0.0459, 0.3331], ["O", 0.6042, 0.1511, 0.6976], ["N", 0.838, 0.3034, 0.6531], ["Hf", 0.0235, 0.623, 0.43], ["O", 0.2959, 0.0244, 0.5571], ["Hf", 0.2152, 0.9214, 0.3347], ["O", 0.3775, 0.0233, 0.471], ["Hf", 0.651, 0.5344, 0.4631], ["O", 0.6428, 0.3581, 0.4886], ["N", 0.7157, 0.704, 0.4171], ["Hf", 0.4375, 0.9671, 0.4068], ["O", 0.0732, 0.9219, 0.6583], ["Hf", 0.5279, 0.9217, 0.5984], ["Hf", 0.9163, 0.7201, 0.6807], ["N", 0.2285, 0.8151, 0.3987], ["O", 0.4711, 0.8479, 0.3515], ["O", 0.6914, 0.1617, 0.4938], ["Hf", 0.4621, 0.9497, 0.7208], ["O", 0.1463, 0.472, 0.5982], ["O", 0.6699, 0.3952, 0.319], ["O", 0.5153, 0.6892, 0.7763], ["O", 0.0779, 0.8031, 0.7369], ["Hf", 0.7987, 0.1265, 0.6904], ["N", 0.5764, 0.3801, 0.6824], ["O", 0.2204, 0.3654, 0.742], ["O", 0.7311, 0.048, 0.62], ["N", 0.1345, 0.5172, 0.7901], ["Hf", 0.2403, 0.2074, 0.8245], ["O", 0.5891, 0.6317, 0.3307], ["O", 0.4898, 0.5349, 0.4943], ["Hf", 0.9139, 0.6375, 0.5599], ["O", 0.0962, 0.2515, 0.836], ["O", 0.4732, 0.8096, 0.6655], ["Hf", 0.7539, 0.3142, 0.4369], ["N", 0.3754, 0.309, 0.3061], ["Hf", 0.1072, 0.6434, 0.7442], ["N", 0.2085, 0.3215, 0.3814], ["O", 0.3746, 0.0238, 0.7636], ["Hf", 0.0199, 0.1301, 0.5262], ["N", 0.826, 0.9182, 0.2285], ["O", 0.7815, 0.6771, 0.5159], ["O", 0.8583, 0.2597, 0.7508], ["O", 0.0418, 0.6854, 0.625], ["O", 0.1079, 0.0307, 0.4822], ["Hf", 0.0726, 0.4602, 0.5292], ["N", 0.9141, 0.544, 0.7074], ["Hf", 0.4989, 0.2577, 0.3457], ["O", 0.9941, 0.1417, 0.3049], ["O", 0.9644, 0.9606, 0.3733], ["Hf", 0.183, 0.1746, 0.3223], ["Hf", 0.7276, 0.5704, 0.3532], ["N", 0.2875, 0.1834, 0.6763], ["O", 0.6576, 0.9516, 0.7263], ["N", 0.3514, 0.9757, 0.6644], ["Hf", 0.2859, 0.6773, 0.3543], ["Hf", 0.471, 0.1902, 0.643], ["Hf", 0.4835, 0.1823, 0.524], ["N", 0.448, 0.5517, 0.689], ["N", 0.4806, 0.3292, 0.5823], ["O", 0.4148, 0.5323, 0.589], ["Hf", 0.3939, 0.3571, 0.7185], ["O", 0.309, 0.5571, 0.3094], ["Hf", 0.2179, 0.8704, 0.6078], ["Hf", 0.2203, 0.0002, 0.7241], ["O", 0.7795, 0.7484, 0.715], ["Hf", 0.2193, 0.2016, 0.439], ["O", 0.0701, 0.6596, 0.5019], ["Hf", 0.7769, 0.2372, 0.5829], ["O", 0.4111, 0.6234, 0.4042], ["O", 0.1719, 0.2146, 0.5789], ["N", 0.5943, 0.8386, 0.5408], ["N", 0.5117, 0.8666, 0.4475], ["O", 0.9947, 0.1428, 0.436], ["N", 0.816, 0.5165, 0.4146], ["Hf", 0.0478, 0.3209, 0.7778], ["Hf", 0.6823, 0.9835, 0.4851], ["Hf", 0.0011, 0.4898, 0.6429], ["N", 0.2911, 0.1324, 0.8834], ["O", 0.8797, 0.7151, 0.3154], ["Hf", 0.5745, 0.5159, 0.6277], ["Hf", 0.1761, 0.8975, 0.493], ["Hf", 0.6165, 0.7613, 0.7035], ["O", 0.8435, 0.9472, 0.5034], ["N", 0.785, 0.6407, 0.6139], ["O", 0.3691, 0.2586, 0.4878], ["Hf", 0.3427, 0.3703, 0.5429], ["O", 0.751, 0.9558, 0.4177], ["O", 0.1169, 0.5354, 0.3907], ["Hf", 0.3256, 0.6222, 0.6294], ["Hf", 0.0911, 0.1034, 0.6423], ["Hf", 0.9186, 0.8975, 0.3001], ["N", 0.3236, 0.7777, 0.5879], ["O", 0.3245, 0.7643, 0.7521], ["O", 0.6788, 0.3686, 0.7863], ["N", 0.119, 0.9857, 0.2887], ["O", 0.2474, 0.1001, 0.3817], ["O", 0.9575, 0.4164, 0.4652], ["O", 0.9283, 0.232, 0.5444], ["Hf", 0.0729, 0.3524, 0.4231], ["Hf", 0.3148, 0.5768, 0.7473], ["O", 0.9802, 0.1412, 0.6878], ["O", 0.528, 0.4184, 0.3951], ["Hf", 0.44, 0.6829, 0.4835], ["O", 0.1499, 0.0772, 0.7728], ["O", 0.9369, 0.9913, 0.5897], ["H", 0.2013, 0.7324, 0.2646], ["H", 0.727, 0.8855, 0.2359], ["H", 0.8306, 0.8739, 0.196], ["H", 0.8698, 0.0191, 0.2215], ["H", 0.5922, 0.355, 0.7973], ["H", 0.2394, 0.0947, 0.9155], ["H", 0.5537, 0.6445, 0.795], ["H", 0.3601, 0.1016, 0.8799]]}, "structure_after_r2scan": {"lattice_angstrom": [[11.424, 0.0, 0.0], [-5.712, 9.894, 0.0], [0.0, 0.0, 26.946]], "sites_fractional": [["W", 0.1738, 0.5884, 0.0558], ["Se", 0.8408, 0.2555, 0.9936], ["Se", 0.8405, 0.2551, 0.1177], ["W", 0.3411, 0.922, 0.0559], ["Se", 0.0073, 0.5883, 0.9937], ["Se", 0.0073, 0.5883, 0.118], ["W", 0.175, 0.089, 0.0556], ["Se", 0.8405, 0.7548, 0.994], ["Se", 0.8405, 0.7542, 0.1172], ["W", 0.3405, 0.4219, 0.0561], ["Se", 0.0072, 0.0885, 0.9939], ["Se", 0.0082, 0.0892, 0.1173], ["W", 0.5068, 0.7548, 0.0557], ["Se", 0.1743, 0.4222, 0.9938], ["Se", 0.1736, 0.4218, 0.1179], ["W", 0.5076, 0.2553, 0.0559], ["Se", 0.1742, 0.9211, 0.9941], ["Se", 0.1743, 0.922, 0.118], ["W", 0.673, 0.5876, 0.0558], ["Se", 0.342, 0.2564, 0.9941], ["Se", 0.3411, 0.2552, 0.118], ["W", 0.8402, 0.9219, 0.0557], ["Se", 0.5067, 0.5879, 0.9938], ["Se", 0.5071, 0.5886, 0.1179], ["W", 0.6739, 0.0888, 0.0556], ["Se", 0.3404, 0.7552, 0.9937], ["Se", 0.3405, 0.755, 0.1178], ["W", 0.8406, 0.422, 0.0558], ["Se", 0.5072, 0.0887, 0.9937], ["Se", 0.5076, 0.0887, 0.1179], ["W", 0.008, 0.7548, 0.0558], ["Se", 0.6739, 0.4216, 0.9937], ["Se", 0.6739, 0.4217, 0.1179], ["W", 0.0074, 0.2557, 0.0556], ["Se", 0.6738, 0.9218, 0.9937], ["Se", 0.6727, 0.9218, 0.1174], ["O", 0.4002, 0.3411, 0.795], ["Hf", 0.8743, 0.1076, 0.3656], ["Hf", 0.7693, 0.8393, 0.5713], ["Hf", 0.6046, 0.8072, 0.3756], ["O", 0.0088, 0.8147, 0.4431], ["Hf", 0.3957, 0.4923, 0.3464], ["N", 0.9013, 0.4718, 0.5685], ["N", 0.5568, 0.1353, 0.5854], ["O", 0.2019, 0.7722, 0.3006], ["O", 0.056, 0.8562, 0.5541], ["Hf", 0.887, 0.8912, 0.4404], ["O", 0.6532, 0.8182, 0.6299], ["O", 0.87, 0.2731, 0.3903], ["O", 0.7456, 0.9377, 0.3244], ["N", 0.1776, 0.5889, 0.6873], ["O", 0.5816, 0.1994, 0.4006], ["O", 0.2475, 0.6081, 0.4963], ["N", 0.1632, 0.3417, 0.493], ["Hf", 0.733, 0.3714, 0.7205], ["O", 0.4038, 0.0637, 0.3336], ["O", 0.5976, 0.1615, 0.6976], ["N", 0.8313, 0.3221, 0.6528], ["Hf", 0.0236, 0.6419, 0.4305], ["O", 0.2955, 0.0383, 0.557], ["Hf", 0.2102, 0.9398, 0.3368], ["O", 0.3745, 0.0426, 0.4706], ["Hf", 0.648, 0.5532, 0.4635], ["O", 0.6417, 0.3774, 0.4887], ["N", 0.7138, 0.7221, 0.417], ["Hf", 0.4372, 0.9869, 0.4069], ["O", 0.0681, 0.9436, 0.6608], ["Hf", 0.5378, 0.9266, 0.6013], ["Hf", 0.9155, 0.7419, 0.6811], ["N", 0.2271, 0.8333, 0.4002], ["O", 0.4698, 0.8669, 0.3523], ["O", 0.6842, 0.178, 0.4951], ["Hf", 0.4539, 0.9595, 0.7229], ["O", 0.1428, 0.4889, 0.5977], ["O", 0.6677, 0.4142, 0.3183], ["O", 0.5079, 0.7153, 0.774], ["O", 0.0705, 0.8151, 0.7373], ["Hf", 0.7924, 0.1446, 0.6897], ["N", 0.5743, 0.3905, 0.6825], ["O", 0.2242, 0.3818, 0.7399], ["O", 0.739, 0.0762, 0.6176], ["N", 0.1266, 0.5214, 0.7872], ["Hf", 0.2203, 0.214, 0.8252], ["O", 0.5902, 0.6512, 0.3304], ["O", 0.4844, 0.5508, 0.494], ["Hf", 0.9114, 0.6573, 0.5593], ["O", 0.0758, 0.2583, 0.8308], ["O", 0.4574, 0.8139, 0.67], ["Hf", 0.753, 0.3343, 0.4371], ["N", 0.3735, 0.3288, 0.3063], ["Hf", 0.096, 0.6522, 0.7453], ["N", 0.2114, 0.3436, 0.3826], ["O", 0.3686, 0.035, 0.7659], ["Hf", 0.0206, 0.1488, 0.5293], ["N", 0.8105, 0.9054, 0.2276], ["O", 0.7804, 0.6957, 0.5151], ["O", 0.8463, 0.2741, 0.7499], ["O", 0.0362, 0.7046, 0.6244], ["O", 0.1055, 0.0508, 0.4832], ["Hf", 0.0681, 0.4755, 0.529], ["N", 0.908, 0.5602, 0.7055], ["Hf", 0.4979, 0.2779, 0.3458], ["O", 0.9914, 0.1596, 0.3056], ["O", 0.9599, 0.9757, 0.3735], ["Hf", 0.1807, 0.1945, 0.3225], ["Hf", 0.7273, 0.5885, 0.3535], ["N", 0.2873, 0.2, 0.6795], ["O", 0.6537, 0.969, 0.7263], ["N", 0.342, 0.9856, 0.6666], ["Hf", 0.2838, 0.6957, 0.3544], ["Hf", 0.4684, 0.1986, 0.6445], ["Hf", 0.4837, 0.1963, 0.5241], ["N", 0.4546, 0.5683, 0.6902], ["N", 0.4791, 0.3417, 0.5834], ["O", 0.4185, 0.5502, 0.5897], ["Hf", 0.3992, 0.3725, 0.7226], ["O", 0.3091, 0.5777, 0.3092], ["Hf", 0.2204, 0.8841, 0.607], ["Hf", 0.2152, 0.0124, 0.7258], ["O", 0.7801, 0.7703, 0.715], ["Hf", 0.2193, 0.2218, 0.4396], ["O", 0.0654, 0.6769, 0.503], ["Hf", 0.7721, 0.2543, 0.5818], ["O", 0.4095, 0.6425, 0.4041], ["O", 0.1728, 0.2352, 0.5824], ["N", 0.5942, 0.8528, 0.5393], ["N", 0.5101, 0.8858, 0.4482], ["O", 0.9957, 0.1622, 0.4328], ["N", 0.8147, 0.5354, 0.415], ["Hf", 0.0401, 0.3255, 0.77], ["Hf", 0.681, 0.0019, 0.4854], ["Hf", 0.9955, 0.5077, 0.6424], ["N", 0.2293, 0.1182, 0.8875], ["O", 0.8821, 0.7336, 0.317], ["Hf", 0.5694, 0.5205, 0.628], ["Hf", 0.1737, 0.9173, 0.4927], ["Hf", 0.616, 0.7789, 0.7039], ["O", 0.8449, 0.9684, 0.5047], ["N", 0.7757, 0.6687, 0.6132], ["O", 0.3678, 0.2747, 0.4894], ["Hf", 0.3409, 0.3861, 0.5435], ["O", 0.7495, 0.9725, 0.4183], ["O", 0.1134, 0.5531, 0.3898], ["Hf", 0.3198, 0.6334, 0.6296], ["Hf", 0.0919, 0.1272, 0.6463], ["Hf", 0.9173, 0.9141, 0.3006], ["N", 0.3277, 0.7925, 0.5882], ["O", 0.3075, 0.7752, 0.7541], ["O", 0.68, 0.3984, 0.7857], ["N", 0.1177, 0.0055, 0.2892], ["O", 0.2413, 0.1169, 0.3819], ["O", 0.9554, 0.4349, 0.4647], ["O", 0.9257, 0.2508, 0.5432], ["Hf", 0.0705, 0.3697, 0.4224], ["Hf", 0.3081, 0.5911, 0.7463], ["O", 0.9834, 0.1744, 0.6926], ["O", 0.5261, 0.4361, 0.395], ["Hf", 0.4355, 0.6997, 0.4832], ["O", 0.137, 0.0857, 0.7729], ["O", 0.9391, 0.0151, 0.5924], ["H", 0.1921, 0.75, 0.2659], ["H", 0.7099, 0.8456, 0.2344], ["H", 0.834, 0.8723, 0.196], ["H", 0.826, 0.9999, 0.2213], ["H", 0.5976, 0.3821, 0.8017], ["H", 0.1569, 0.0759, 0.9139], ["H", 0.5313, 0.7783, 0.8009], ["H", 0.2921, 0.0797, 0.8906]]}, "definitions": "The barrier for holes is the channel's valence edge less the insulator's, and that for electrons is the insulator's conduction edge less the channel's. By our own rule, the glass's valence edge passes over one filled level for every 20 anions, which in oxides usually puts it 0.2 to 0.7 eV under the highest, and with nitrogen can put it further. Its conduction edge passes over up to as many empty levels that are spread over fewer than ten atoms.", "run_times": ["r²SCAN and HSE06 on the channel in our DFT code, 2 runs (3 to 12 atoms): 24 to 45 s each on 16 vCPUs (AMD EPYC, Intel Xeon).", "melt, quench and vibrations of the glass with PET-MAD, 6 runs (104 atoms): 945 to 2,884 s each on 4 vCPUs (AMD EPYC, Intel Xeon).", "r²SCAN relaxation of the glass in our DFT code, 6 runs (104 atoms): 218 to 362 s each on 16 vCPUs (AMD EPYC, Intel Xeon).", "levels of the glass in our DFT code, once with HSE06 and twice with dielectric-dependent PBE0, 6 runs (104 atoms): 527 to 971 s each on 16 vCPUs (AMD EPYC, Intel Xeon).", "melt and quench of the film with PET-MAD, 16 runs (132 atoms): 1,892 to 2,523 s each on 4 vCPUs (AMD EPYC).", "relaxation of the sheet on the film with PET-MAD and D3, 16 runs (168 atoms): 308 to 618 s each on 4 vCPUs (AMD EPYC, Intel Xeon).", "r²SCAN+rVV10 relaxation of the stack in our DFT code, 16 runs (168 atoms): 92 to 351 s each on 16 vCPUs (AMD EPYC, Intel Xeon)."]}